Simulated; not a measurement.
{"formula": "Ba2Mg3In4Al", "space_group": "P-4m2", "property": "electric field gradients and quadrupole couplings", "method": {"name": "r²SCAN", "program": "dft", "known_error": "In our tests on 74 crystals, 83 quadrupole couplings of various elements lay typically 10% from the measured ones, and within 25% four times in five, though small ones can be far off."}, "notes": ["The gradients are for atoms at rest. Vzz is the tensor's principal value of largest size. A coupling is the size of eQVzz/h, for the isotope's tabulated quadrupole moment Q (Stone, IAEA, INDC(NDS)-0833, 2021). A site's number counts its element's sites in the structure's order.", "Spin–orbit coupling is left out, which can move the gradients at and beside In. In our tests it moved some heavy elements' by next to nothing, and Bi's in Bi₂Se₃ by over half."], "caution": "Some of these results are doubtful; see the notes after them.", "structure": {"cell": {"a": 4.791, "c": 12.495}, "sites": [["Ba", "2g", 0, 0.5, 0.2427], ["Mg", "1a", 0, 0, 0], ["Mg", "2g", 0, 0.5, 0.6379], ["In", "1c", 0.5, 0.5, 0.5], ["In", "1d", 0, 0, 0.5], ["In", "2g", 0, 0.5, 0.8691], ["Al", "1b", 0.5, 0.5, 0]], "relaxed_in": "r²SCAN", "starting_structure": "a calculated one from the Alexandria database"}, "values": {"sites": {"Ba": {"Vzz_1e21_V_per_m2": -3.35, "asymmetry": 0.9, "isotope": "137Ba", "quadrupole_coupling_size_MHz": 19.1, "highest_NQR_line_MHz": 10.8}, "Mg1": {"Vzz_1e21_V_per_m2": -0.76, "asymmetry": 0.0, "isotope": "25Mg", "quadrupole_coupling_size_MHz": 3.65, "highest_NQR_line_MHz": 1.1}, "Mg2": {"Vzz_1e21_V_per_m2": -0.48, "asymmetry": 0.25, "isotope": "25Mg", "quadrupole_coupling_size_MHz": 2.32, "highest_NQR_line_MHz": 0.687}, "In1": {"Vzz_1e21_V_per_m2": -12.3, "asymmetry": 0.0, "isotope": "115In", "quadrupole_coupling_size_MHz": 230, "highest_NQR_line_MHz": 38.4}, "In2": {"Vzz_1e21_V_per_m2": -11.6, "asymmetry": 0.0, "isotope": "115In", "quadrupole_coupling_size_MHz": 216, "highest_NQR_line_MHz": 36.0}, "In3": {"Vzz_1e21_V_per_m2": 3.14, "asymmetry": 0.24, "isotope": "115In", "quadrupole_coupling_size_MHz": 58.7, "highest_NQR_line_MHz": 9.73}, "Al": {"Vzz_1e21_V_per_m2": -0.6, "asymmetry": 0.0, "Vzz_axis": "along c", "isotope": "27Al", "quadrupole_coupling_size_MHz": 2.12, "highest_NQR_line_MHz": 0.637}}}, "ground_state": {"method": "r²SCAN", "program": "dft", "energy_above_hull_meV_per_atom": 43, "magnetic_order": "none"}, "notes_on_the_results": {"notes": ["By Löwdin's projections, Al's p orbital along the axis of Vzz holds 0.73 electrons, and the two across it 0.76 each on average. These counts move charge from anions to cations, so they compare only between sites with like neighbours, and to about 0.03 electron. In our tests an imbalance of under 0.2 electron followed the gradient poorly.", "At Ba, Mg1, Mg2, In1, In2 and In3, a coarser mesh of k-points may change the gradient by up to a quarter, or by 0.04 × 10²¹ V/m² where it is small.", "Where the asymmetry is near 1, Vzz's sign and axis say little."]}, "run_times": {"this_property": ["r²SCAN single point with electric field gradients, 2 runs (10 atoms): 14 s (845 k-points) and 21 s (1,440 k-points) on 16 vCPUs (AMD EPYC).", "r²SCAN single point (10 atoms, 300 k-points): 33 s on 4 vCPUs (AMD EPYC).", "Together these used 12 vCPU-minutes."]}}